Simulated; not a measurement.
{"formula": "Ba6Fe25S27", "space_group": "P-4m2", "property": "orbital make-up of the electronic states", "method": {"name": "r²SCAN, with Löwdin's projections of the states", "program": "our DFT code", "known_error": "In our tests on 61 crystals, our DFT code and VASP agreed within 0.05 eV on a centre and 1 point on a share nine times in ten, but another choice of orbitals often changes a share by 10 to 60% of itself, and typically moves a centre by 0.1 eV, or by 0.3 for an early metal's d and 0.7 for a metal's p."}, "notes": ["Our DFT code projects the states on free atoms' orbitals, made orthogonal by Löwdin's method, and our own script averages over energy, so counts and shares are approximate.", "A shell's centre is the mean energy of the middle 80% of its filled states, over all its element's atoms, and its marks are the means around their 10% and 90% points. Its count includes its share of the bonds, so a formally empty shell has one too.", "Energies are from the valence-band top, and states are counted down to −12 eV, or −17 for Ba 5p and S 3p. A shell may have gaps between its marks, so its centre is a mean and needn't be a level. Weight in a distant band can pull a mark far out, and the centre too.", "The shares of the highest filled and the lowest empty state are means over any states that are degenerate with them. Those within 0.3 eV can differ, since a flatter band nearby can outweigh that state.", "The rest of the states lies in shells that aren't named, such as most elements' outer s, or in no orbital, as between the atoms. Most metals' empty p shells aren't projected on, so their neighbours' counts and shares take in part of that weight.", "The empty d shell of Ba is projected on for the shares, and not for the counts.", "The d shell of Ba is wide enough to take in part of the neighbours' states, so its weight in the filled states can be too high.", "These states are calculated without spin–orbit coupling, which would split Ba 5p.", "The remaining notes are on the crystal's structure and ground state.", "r²SCAN's large moments can open a gap in a chalcogenide or pnictide of Fe, Co or Ni that is really a metal, as FeSe is, though a real gap may also be over twice as wide.", "r²SCAN can choose the wrong magnetic order, or give one to a crystal that really has none.", "r²SCAN puts the magnetic metals Cr, Fe and Co too low in energy beside many of their compounds, so this crystal's energy above the hull may be too high."], "caution": "The crystal's structure or ground state is in some doubt; see the notes after the results.", "values": {"filled_shells": {"Ba 5p": {"electrons_per_atom": 6.0, "centre_eV": -13.97, "lower_mark_eV": -14.9, "upper_mark_eV": -13.3}, "Fe 3d": {"electrons_per_atom": 6.6, "centre_eV": -3.2, "lower_mark_eV": -5.6, "upper_mark_eV": -0.9}, "S 3p": {"electrons_per_atom": 5.0, "centre_eV": -4.55, "lower_mark_eV": -6.5, "upper_mark_eV": -1.9}}, "shares_within_0.3_eV_of_the_valence_band_top_percent": {"Fe 3d": 85, "S 3p": 7, "Ba 5d": 1, "the rest": 6}, "shares_within_0.3_eV_of_the_conduction_band_bottom_percent": {"Fe 3d": 74, "S 3p": 12, "Ba 5d": 3, "the rest": 10}, "shares_of_the_highest_filled_state_percent": {"Fe 3d": 88, "S 3p": 8, "Ba 5d": 1, "the rest": 3}, "shares_of_the_lowest_empty_state_percent": {"Fe 3d": 66, "S 3p": 8, "Ba 5d": 6, "the rest": 19}, "other_spins_edge_below_the_valence_band_top_eV": 0.02, "other_spins_edge_above_the_conduction_band_bottom_eV": 0.17, "top_and_bottom_have_opposite_spins": true}, "structure": {"cell": {"a": 10.348, "c": 10.442}, "sites": [["Ba", "2e", 0, 0, 0.2006], ["Ba", "4j", 0.3038, 0, 0.4999], ["Fe", "1b", 0.5, 0.5, 0], ["Fe", "8l", 0.1279, 0.371, 0.1327], ["Fe", "8l", 0.1275, 0.3735, 0.8701], ["Fe", "8l", 0.3756, 0.3758, 0.6243], ["S", "1d", 0, 0, 0.5], ["S", "2f", 0.5, 0.5, 0.2294], ["S", "2g", 0, 0.5, 0.2655], ["S", "2g", 0, 0.5, 0.735], ["S", "4j", 0.2447, 0, 0.9993], ["S", "4k", 0.2322, 0.5, 0.5001], ["S", "4k", 0.2558, 0.5, 0.0017], ["S", "8l", 0.2283, 0.229, 0.7288]], "relaxed_in": "r²SCAN", "starting_structure": "a measured one from the Crystallography Open Database"}, "ground_state": {"method": "r²SCAN", "program": "our DFT code", "energy_above_hull_meV_per_atom": 34, "magnetic_order": "ferrimagnetic"}, "notes_on_the_results": {"notes": ["The highest energy at which Ba 5p holds most of the states is −13.27 eV, and the next band begins 1.05 eV above that.", "The remaining notes are on the crystal's structure and ground state.", "Its volume ends 5% larger than in the measured structure from which it began, which is beyond the usual error.", "The crystal's structure is within 0.1 Å of space group P4/mmm.", "The crystal's relaxation began in space group Pm-3m with 58 atoms in the primitive cell, and didn't keep that symmetry."]}, "run_times": {"this_property": ["Our DFT code, r²SCAN single point with density of states, 2 runs (58 atoms, 3×3×3 k-mesh, 6×6×6 k-mesh for the density of states, spin-polarised): 13 to 41 min each on 16 vCPUs.", "Of these, the runs added for the analysis of the shells (methods run: r²SCAN) used 3.4 vCPU-hours.", "Of these, the runs added for the analysis of the band edges (methods run: r²SCAN) used 11 vCPU-hours.", "A calculation may also rest on runs that weren't added for it."]}}